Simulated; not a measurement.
{"formula": "CdZn4Te4Se", "space_group": "Imm2", "property": "point defect", "of": {"defect": "interstitial H"}, "method": {"name": "HSE06 supercell at one k-point, with the atoms held where r²SCAN+rVV10 left them after a search in PBEsol, and corrected for its size", "program": "VASP 6.6.1, with our DFT code for the band gap and the permittivities, and pydefect 0.10.1 for the correction", "known_error": "Hydrogen's levels were 0.09 eV from measured ones on average in eight semiconductors."}, "notes": ["Charges from +1 to −1 were calculated, in a supercell of 50 atoms whose images lie 10.5 Å apart. There, at one mean-value k-point, away from Γ, VASP relaxed eleven defect structures with PBEsol, and then, with r²SCAN+rVV10, the best at each charge that the defect held. A relaxation stops, often at its first step in the second functional, once it is predicted to gain under 4 meV more in the first or 8 meV in the second, and that gain is counted. One that runs out of steps may have up to 50 meV left. The size correction (after Kumagai and Oba) uses a static permittivity of 10.3.", "Only its likeliest places were calculated, so a lower one may have been missed. Only the nearest neighbours are listed, so longer bonds may be left out.", "The remaining notes are on the crystal's structure and ground state.", "The gap in r²SCAN+rVV10 is typically 20 to 30% too narrow, by our tests.", "With spin–orbit coupling a gap in r²SCAN+rVV10 is usually too narrow, so it needn't be nearer the real one than the gap without."], "values": {"host_band_gap_eV": 2.03, "stable_charges": [1, -1], "transition_levels": [{"charges": "+1/-1", "above_valence_band_eV": 1.17, "below_conduction_band_eV": 0.85}]}, "structure": {"cell": {"a": 4.304, "b": 21.417, "c": 6.097}, "sites": [["Cd", "2a", 0, 0, 0], ["Zn", "4d", 0, 0.2029, 0.0334], ["Zn", "4d", 0, 0.4032, 0.0313], ["Te", "4d", 0, 0.1029, 0.2845], ["Te", "4d", 0, 0.3027, 0.2844], ["Se", "2b", 0, 0.5, 0.2459]], "relaxed_in": "r²SCAN+rVV10", "starting_structure": "a calculated one, made by putting other elements into a structure from the Materials Project or the Crystallography Open Database and relaxing it with the learned potential PET-OMat"}, "ground_state": {"method": "r²SCAN+rVV10", "program": "our DFT code", "energy_above_hull_meV_per_atom": 13, "magnetic_order": "none"}, "notes_on_the_results": {"notes": ["VASP then ran HSE06 on four of the defect's structures and on the perfect cell, with the atoms held. Those are the states that were stable in r²SCAN or might become so, and the hybrid hasn't tested any other charge. The valence-band top is the perfect cell's highest level, moved by r²SCAN's step from its k-point to the true top, and the gap of 2.0 eV is HSE06's by our DFT code. These values leave out spin–orbit coupling, which narrows the ground state's gap by 0.23 eV.", "As the Fermi level rises through the gap, the defect's charge goes from +1 to −1. (+1/−1) lies 1.17 eV above the valence-band top and 0.85 eV below the conduction-band bottom. It takes more than one electron at once (negative U), and there the charge 0 lies 0.61 eV higher.", "Counting from the valence-band top, the study from r²SCAN+rVV10's energies, in the same gap, has (+1/−1) at 1.03 eV.", "At a charge of +1, it has 1 Se at 1.49 Å, and one Zn atom has moved 0.7 Å away from it. At a charge of −1, it has 1 Zn at 1.66 Å and 1 Cd at 2.00 Å, and one Zn atom has moved 0.8 Å towards it."]}, "run_times": {"this_property": ["Our DFT code, r²SCAN single point, 2 runs (10 atoms): 8 s (36 k-points) and 19 s (200 k-points) on 4 vCPUs (AMD EPYC 9R45).", "Our DFT code, r²SCAN single point with band energies, 2 runs (10 atoms, 36 k-points): 14 s (bands at 4 k-points) and 42 s (bands at 60 k-points) on 4 vCPUs (Intel Xeon).", "Our DFT code, HSE06 single point (10 atoms, 48 k-points): 87 s on 16 vCPUs (AMD EPYC).", "Our DFT code, r²SCAN single point with band energies (10 atoms, 100 k-points, bands at 4 k-points): 13 s on 4 vCPUs (AMD EPYC).", "Our DFT code, r²SCAN DFPT Γ-point phonons, permittivity and Born charges with their ground state (10 atoms, 64 k-points, 432-point k-mesh for the density and further k-points of its own for the field's response): 2.0 min on 16 vCPUs (AMD EPYC).", "pydefect, finite-size charge corrections, 17 runs: 2 to 3 s each on 4 vCPUs, summing to 39 s.", "Its runs, timed or not, include those on the perfect crystal, and the semilocal search for the defect's structures."]}}